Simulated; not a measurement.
{"series": "Scattering at the faces of Al2Ca (C15), flat and bare", "what_changes": "the face", "about": "These values are gathered from the members' own records, and the series may have further members that aren't given here. A pair of members is compared in the methods that have both. The methods disagree on it if two put it in opposite orders, each by more than any stated margin, and it's otherwise too close to tell if one is within that margin. Signs are counted likewise. A percentage is null where the mean size is within the margin. Agreement between methods doesn't show that they're right.", "quantities": [{"quantity": "drift_lost", "methods_and_checks": ["Plane-wave PAW DFT in the DFT code gave the probabilities with which the face reflects each Bloch state at the Fermi level of a half-infinite crystal into each other one. Boltzmann's equation then gave what that costs a current along the face, with the crystal's own band velocities and one mean free path for all states. Nothing is fitted. Each face is flat, and was relaxed in r²SCAN in its smallest repeat. All methods share those structures. Faces and their endings were chosen by their geometry, and not by their energies. drift_lost is 0 for a face that keeps every electron's velocity along it, and 1 for a diffuse one, and it passes 1 where electrons are turned back. One minus it is the specularity that gives a thick film the same resistivity under Fuchs' boundary condition on this crystal's own Fermi surface. That isn't the one that the free-electron formula would fit, nor the share that keeps its wavevector. The added resistivity times the thickness is for one such face on a film that is much thicker than the mean free path, and doesn't depend on that path. Both are means over the current's directions in the face, unless one is named. A point defect's cross-section is the rise in drift_lost over the flat bare face's, times the area for each defect. The atoms are frozen. Left out are roughness on scales beyond the cell, any conduction by surface states or by a covering layer itself, collisions while an electron lingers at the face, and a thin film's own quantised bands. This method missed its lab check. The main method differed from 14 measured rises in resistivity of thin single-crystal films, of 6 elemental metals, by a factor of 1.8 on average (all too low), with a guessed roughness or cover and the other face diffuse. In the one magnet it was over fourfold too low. It differed from 12 measured effects of covering or roughening a face by a factor of 2.0 on average, and on differences between one metal's covers did hardly better than predicting none. Nearly all of those measurements are from one laboratory. No compound has a firm check. Earlier calculations of scattering at faces missed too. For adsorbates in eight small cells, a cutoff of 570 eV, a thicker slab and a denser self-consistent mesh each moved drift_lost by at most 1.5%, four times the summed k-points by at most 3% (but one bare face's by 7%), and a deeper and finer relaxation by at most 6%. Cells 1.5 times as wide moved it by at most 3% for four rough faces and by +13% for an oxidised one, and raised four lone adsorbates' cross-sections by 0 to 23%. A smearing of 0.2 eV can itself change a face's reflections. Quantum wave packets, in tight-binding models fitted to DFT, were run on wide unrelaxed films 4 to 10 nm thick, with a lifetime of 15 fs. Their rise over the bulk's resistivity was the following multiple of this model's for the same finite film: 1.07 to 1.4 for rough Cu(111) and Cu(100), 1.4 to 1.6 for rough Rh(111), 1.6 to 2.4 for rough Mo(100), 0.8 to 0.9 for flat Cu(111), 1.2 to 1.3 for flat Rh(111), and 1.6 to 1.9 for flat Mo(100). On flat Cu(100) they gave a rise of 2 to 4%, where this model gives under 0.5%."], "members": [{"member": "Al2Ca(111), ending in Al that lies 1.73 Å above the next layer, of Ca", "note": "Its values are averaged over the thermal window at 300 K, and aren't the Fermi level's alone. With one lifetime in place of one path, its drift_lost in r²SCAN is 0.51.", "r²SCAN": 0.486, "PBEsol": 0.482, "LAK": 0.49}, {"member": "Al2Ca(100), ending in Al", "note": "Its values are averaged over the thermal window at 300 K, and aren't the Fermi level's alone. With one lifetime in place of one path, its drift_lost in r²SCAN is 0.53.", "r²SCAN": 0.47, "PBEsol": 0.499, "LAK": 0.466}], "agreement": {"margin": 0.02, "all methods": {"on_each_member's_sign": {"agree": 2, "disagree": 0}, "on_each_pair's_order": {"agree": 0, "disagree": 0, "too_close_to_tell": 1}}, "PBEsol against r²SCAN": {"on_each_member's_sign": {"agree": 2, "disagree": 0}, "on_each_pair's_order": {"agree": 0, "disagree": 0, "too_close_to_tell": 1}, "mean_difference": 0.0125, "mean_absolute_difference_as_percent_of_the_mean_size": 3.5, "mean_absolute_difference_in_changes_between_members_as_percent_of_their_mean_size": null}, "LAK against r²SCAN": {"on_each_member's_sign": {"agree": 2, "disagree": 0}, "on_each_pair's_order": {"agree": 0, "disagree": 0, "too_close_to_tell": 1}, "mean_difference": 0.0, "mean_absolute_difference_as_percent_of_the_mean_size": 0.8, "mean_absolute_difference_in_changes_between_members_as_percent_of_their_mean_size": null}}}, {"quantity": "one face's added resistivity times the film's thickness, in µΩ cm nm", "methods_and_checks": ["Plane-wave PAW DFT in the DFT code gave the probabilities with which the face reflects each Bloch state at the Fermi level of a half-infinite crystal into each other one. Boltzmann's equation then gave what that costs a current along the face, with the crystal's own band velocities and one mean free path for all states. Nothing is fitted. Each face is flat, and was relaxed in r²SCAN in its smallest repeat. All methods share those structures. Faces and their endings were chosen by their geometry, and not by their energies. drift_lost is 0 for a face that keeps every electron's velocity along it, and 1 for a diffuse one, and it passes 1 where electrons are turned back. One minus it is the specularity that gives a thick film the same resistivity under Fuchs' boundary condition on this crystal's own Fermi surface. That isn't the one that the free-electron formula would fit, nor the share that keeps its wavevector. The added resistivity times the thickness is for one such face on a film that is much thicker than the mean free path, and doesn't depend on that path. Both are means over the current's directions in the face, unless one is named. A point defect's cross-section is the rise in drift_lost over the flat bare face's, times the area for each defect. The atoms are frozen. Left out are roughness on scales beyond the cell, any conduction by surface states or by a covering layer itself, collisions while an electron lingers at the face, and a thin film's own quantised bands. This method missed its lab check. The main method differed from 14 measured rises in resistivity of thin single-crystal films, of 6 elemental metals, by a factor of 1.8 on average (all too low), with a guessed roughness or cover and the other face diffuse. In the one magnet it was over fourfold too low. It differed from 12 measured effects of covering or roughening a face by a factor of 2.0 on average, and on differences between one metal's covers did hardly better than predicting none. Nearly all of those measurements are from one laboratory. No compound has a firm check. Earlier calculations of scattering at faces missed too. For adsorbates in eight small cells, a cutoff of 570 eV, a thicker slab and a denser self-consistent mesh each moved drift_lost by at most 1.5%, four times the summed k-points by at most 3% (but one bare face's by 7%), and a deeper and finer relaxation by at most 6%. Cells 1.5 times as wide moved it by at most 3% for four rough faces and by +13% for an oxidised one, and raised four lone adsorbates' cross-sections by 0 to 23%. A smearing of 0.2 eV can itself change a face's reflections. Quantum wave packets, in tight-binding models fitted to DFT, were run on wide unrelaxed films 4 to 10 nm thick, with a lifetime of 15 fs. Their rise over the bulk's resistivity was the following multiple of this model's for the same finite film: 1.07 to 1.4 for rough Cu(111) and Cu(100), 1.4 to 1.6 for rough Rh(111), 1.6 to 2.4 for rough Mo(100), 0.8 to 0.9 for flat Cu(111), 1.2 to 1.3 for flat Rh(111), and 1.6 to 1.9 for flat Mo(100). On flat Cu(100) they gave a rise of 2 to 4%, where this model gives under 0.5%."], "members": [{"member": "Al2Ca(111), ending in Al that lies 1.73 Å above the next layer, of Ca", "note": "Its values are averaged over the thermal window at 300 K, and aren't the Fermi level's alone. With one lifetime in place of one path, its drift_lost in r²SCAN is 0.51.", "r²SCAN": 8.68, "PBEsol": 8.4, "LAK": 8.76}, {"member": "Al2Ca(100), ending in Al", "note": "Its values are averaged over the thermal window at 300 K, and aren't the Fermi level's alone. With one lifetime in place of one path, its drift_lost in r²SCAN is 0.53.", "r²SCAN": 11.16, "PBEsol": 11.44, "LAK": 11.08}], "agreement": {"margin": 0.3, "all methods": {"on_each_member's_sign": {"agree": 2, "disagree": 0}, "on_each_pair's_order": {"agree": 1, "disagree": 0}}, "PBEsol against r²SCAN": {"on_each_member's_sign": {"agree": 2, "disagree": 0}, "on_each_pair's_order": {"agree": 1, "disagree": 0}, "mean_difference": 0.0, "mean_absolute_difference_as_percent_of_the_mean_size": 2.8, "mean_absolute_difference_in_changes_between_members_as_percent_of_their_mean_size": 22.6}, "LAK against r²SCAN": {"on_each_member's_sign": {"agree": 2, "disagree": 0}, "on_each_pair's_order": {"agree": 1, "disagree": 0}, "mean_difference": 0.0, "mean_absolute_difference_as_percent_of_the_mean_size": 0.8, "mean_absolute_difference_in_changes_between_members_as_percent_of_their_mean_size": 6.5}}}]}